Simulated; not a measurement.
{"material": "amorphous Si₃N₄", "defect": "Ba in place of Si", "method": "These results are calculated by density functional theory, in the hybrid HSE06 unless a key names another functional. The film is modelled by 6 periodic cells, with no surface, which were chosen from 32 for a low energy, a wide gap and few dangling bonds. First learned NEP potentials quenched them from the melt at about 20 K/ps and a chosen density, with springs against gas molecules, and the learned PET-MAD-S 1.6 annealed those. r²SCAN then aged each by keeping whichever of over 100 local disturbances lowered it, and r²SCAN+rVV10 relaxed it to zero stress. Plain r²SCAN then relaxed its atoms once more. Each site is a random Si atom of a cell. The film only relaxes about the defect, and isn't melted or annealed with it, so an impurity that was there during growth may be bonded otherwise. Our plane-wave PAW DFT code relaxed each charge at fixed volume and spin, first in r²SCAN (500 eV) from distorted starts and from the neighbouring charges' structures, and then in HSE06 (450 eV) from the best of those, at Γ. Spin–orbit coupling and zero-point motion are left out. Charged cells have Kumagai and Oba's correction, and vertical levels that of Gake et al., both in our own code, with the film's dielectric constants from perturbation theory in r²SCAN, at Γ in one to three of its cells.", "known_error": "In our tests, mostly on vacancies, H and main-group guests in oxides and nitrides, a site's thermodynamic level in HSE06 moved by 0.05 eV in VASP at the same structures (root mean square), by 0.2 in a cell four times as large, and by 0.2 with 60% more starts, which moved a mean of six sites by 0.1. Most hardly moved, and a few by 1 eV or more. Those starts moved HSE06's vertical levels by 0.4 eV, and formation energies in both HSE06 and r²SCAN by 0.2, apart from two sites in Si₃N₄. Where we compared them, HSE06's gaps of such cells lay from about 1.5 eV under measured ones (SiO₂ and AlN) to about 1 over (Nb₂O₅), so whether a level near an edge is in a real film's gap isn't settled.", "check_against_measurements": "We found no measured level of an identified defect in an amorphous nitride. In HSE06, eleven vertical levels in amorphous oxides were 0.9 eV from measured absorption, photoemission and detrapping energies (root mean square), which misses our bar of 0.6, though an absorption also has the attraction that these leave out. The error in a change was 1.2 eV, against 2.1 for predicting none. HSE06's thermodynamic levels in two silicate glasses failed against redox potentials in melts: under 80% of pairs were in order, and changes were worse than predicting none. A melt compensates each charge and these cells don't, and the errors follow the defect's charge, by about 1 eV for each unit.", "definitions": "A level is the Fermi level at which two relaxed charges are equal in energy, whatever barrier lies between them. A vertical level keeps the atoms of its first charge, and has no attraction between electron and hole. Each method's edges are its own highest filled and lowest empty levels of the same cell with nothing added. They can be tail states, and they and the film's own traps can lie on the miscoordinated atoms that a fast quench leaves. U is the level at which a charge gains an electron less that at which it loses one. It is given only at sites where every carrier is on or beside the defect, and the spin on the Ba changes in both steps with no bond between anions made or broken, so its mean needn't be the difference of the mean levels. A carrier counts as spread if under about half of it lies in a sphere of 15 atoms' volume. So small a cell can't hold a shallow, hydrogen-like state. A state with no unpaired electron is spin-restricted. Each method has its own state of each charge, which is the lowest that it found, except that one with a spread carrier has to be 0.7 eV lower to count, and one with a carrier trapped elsewhere 0.5 eV. Charges that weren't tried can be lower, as the film itself can trap further carriers. A bond is any contact within 0.45 Å of the covalent radii's sum that no third atom bridges at over 80°. Formation energies have the Fermi level at the method's own valence edge, and exchange atoms with bcc Ba and Si. They leave out what the glass itself gained, where undoing the defect shows a gain. If the Ba held all the change, its formal valence would be the charge plus 4. An atom's spin or share is that in its Voronoi cell.", "charges_tried": ["0", "−1", "−2"], "site": "6 of 6", "place_angstrom": [10.85, 1.45, 8.01], "bonds_of_the_Si_that_was_there_in_r2scan": "N at 1.70, N at 1.70, N at 1.74, N at 1.77 Å", "the_host_cells_atoms_by_number_of_bonds_in_r2scan": {"N": {"2": 1, "3": 60, "4": 3}, "Si": {"4": 46, "5": 2}}, "structure_before_relaxing_made_from_the_r2scan_host": {"lattice_angstrom": [[10.866, -0.088, 0.295], [-0.088, 10.494, 0.04], [0.295, 0.04, 10.724]], "positions_angstrom": {"N1": [0.56, 8.47, 8.02], "N2": [6.77, 1.31, 4.65], "N3": [5.46, 4.02, 6.15], "N4": [11.08, 0.32, 6.67], "N5": [6.6, 5.44, 7.87], "N6": [0.58, 2.93, 6.94], "N7": [1.44, 10.17, 0.39], "N8": [7.88, 6.0, 10.3], "N9": [8.5, 2.17, 2.71], "N10": [9.16, 0.1, 4.57], "N11": [7.4, 5.54, 5.11], "N12": [8.8, 4.0, 6.97], "N13": [10.14, 1.67, 0.5], "N14": [2.56, 9.46, 6.2], "N15": [0.53, 8.18, 5.36], "N16": [10.78, 8.97, 2.85], "N17": [2.85, 3.93, 5.92], "N18": [7.27, 5.29, 2.46], "N19": [3.77, 9.6, 8.88], "N20": [6.74, 8.08, 8.52], "N21": [9.9, 2.83, 4.82], "N22": [2.49, 5.02, 10.79], "N23": [3.82, 8.86, 0.98], "N24": [2.73, 0.16, 2.77], "N25": [8.17, 10.1, 2.03], "N26": [4.64, 6.51, 2.17], "N27": [5.17, 9.72, 3.69], "N28": [9.37, 2.07, 8.68], "N29": [5.74, 4.02, 1.01], "N30": [5.74, 1.39, 2.04], "N31": [5.2, 10.49, 7.02], "N32": [3.22, 2.82, 1.86], "N33": [2.08, 2.42, 10.16], "N34": [2.97, 1.57, 7.5], "N35": [4.16, 4.04, 8.75], "N36": [0.48, 3.46, 2.01], "N37": [10.99, 0.88, 2.86], "N38": [0.36, 0.39, 8.91], "N39": [8.87, 3.8, 0.54], "N40": [10.94, 6.4, 10.22], "N41": [3.0, 8.14, 3.52], "N42": [2.31, 6.0, 8.01], "N43": [2.71, 6.46, 5.18], "N44": [4.73, 4.79, 3.91], "N45": [5.19, 7.09, 4.96], "N46": [8.89, 6.88, 6.83], "N47": [2.33, 7.55, 10.11], "N48": [9.02, 7.32, 1.6], "N49": [9.65, 6.61, 4.09], "N50": [7.03, 9.1, 5.88], "N51": [7.68, 1.71, 10.8], "N52": [6.64, 2.66, 8.36], "N53": [9.05, 9.47, 7.54], "N54": [0.88, 6.53, 1.98], "N55": [0.31, 5.39, 5.89], "N56": [9.08, 8.6, 9.98], "N57": [6.46, 8.27, 0.68], "N58": [6.57, 10.36, 9.38], "N59": [4.82, 1.87, 10.21], "N60": [4.96, 6.52, 9.99], "N61": [7.26, 7.85, 3.43], "N62": [4.25, 1.96, 4.33], "N63": [1.7, 2.18, 4.42], "N64": [8.2, 1.24, 6.52], "Si65": [0.89, 9.34, 6.56], "Si66": [2.95, 9.13, 10.43], "Si67": [10.32, 6.74, 5.67], "Si68": [1.88, 3.47, 0.88], "Si69": [6.73, 0.32, 6.06], "Si70": [2.07, 5.41, 6.33], "Si71": [3.76, 9.37, 2.68], "Si72": [5.75, 5.49, 5.22], "Si73": [4.27, 3.53, 5.05], "Si74": [6.41, 1.53, 9.67], "Si75": [9.79, 2.87, 1.7], "Si76": [5.62, 3.99, 7.84], "Si77": [1.17, 6.35, 0.41], "Si78": [3.48, 2.45, 9.13], "Si79": [1.11, 10.22, 2.11], "Si80": [9.62, 10.22, 3.07], "Si81": [3.46, 5.54, 9.41], "Si82": [9.39, 6.96, 10.65], "Si83": [1.24, 7.14, 8.8], "Si84": [5.44, 9.52, 8.44], "Si85": [6.53, 6.42, 9.26], "Si86": [8.01, 6.3, 3.68], "Si87": [8.48, 1.75, 4.43], "Si88": [5.54, 5.07, 2.37], "Si89": [2.92, 1.78, 3.28], "Si90": [7.44, 4.7, 0.83], "Si91": [7.69, 8.43, 1.91], "Si92": [6.12, 8.46, 4.52], "Si93": [4.84, 7.47, 0.77], "Si94": [11.19, 2.34, 3.77], "Si95": [7.95, 5.44, 6.74], "Si96": [9.18, 2.37, 10.31], "Si97": [10.43, 7.3, 2.68], "Si98": [4.79, 2.54, 1.08], "Si99": [10.35, 3.78, 6.24], "Si100": [3.87, 6.66, 3.83], "Si101": [8.17, 2.56, 7.61], "Si102": [7.41, 8.99, 9.97], "Si103": [7.93, 8.29, 7.11], "Si104": [7.45, 1.14, 1.7], "Si105": [10.16, 9.35, 8.9], "Si106": [2.25, 8.09, 5.03], "Si107": [3.48, 10.44, 7.3], "Si108": [5.49, 0.96, 3.66], "Si109": [2.04, 2.47, 6.17], "Si110": [0.99, 1.05, 10.33], "Si111": [9.46, 0.06, 6.2], "Ba112": [10.85, 1.45, 8.01]}}, "gap_in_hse06_ev": 3.91, "gap_in_r2scan_ev": 3.02, "levels": [{"charges": "0/−1", "above_valence_edge_in_hse06_ev": 1.27, "below_conduction_edge_in_hse06_ev": 2.64, "above_valence_edge_in_r2scan_ev": 0.35, "notes_on_hse06": ["Here the spin changes on the atoms beside the Ba, and hardly on the Ba itself."]}, {"charges": "−1/−2", "above_valence_edge_in_hse06_ev": 0.63, "below_conduction_edge_in_hse06_ev": 3.28, "above_valence_edge_in_r2scan_ev": 0.25, "notes_on_hse06": ["Here the spin changes on the atoms beside the Ba, and hardly on the Ba itself."]}, {"charges": "0/−2", "above_valence_edge_in_hse06_ev": 0.95, "below_conduction_edge_in_hse06_ev": 2.96, "above_valence_edge_in_r2scan_ev": 0.3}], "vertical_levels": [{"from_charge": "−1", "to_charge": "−2", "above_valence_edge_in_hse06_ev": 2.49, "below_conduction_edge_in_hse06_ev": 1.42}], "states_in_hse06": [{"charge": "0", "unpaired_electrons": 0, "carriers": "on or beside the defect", "lowest_of_the_charges_tried_at_fermi_levels": "below 0.95 eV", "formation_energy_in_r2scan_ev": 1.36, "bonds_of_the_added_Ba": "N at 2.50, N at 2.69, N at 2.70, N at 2.82, N at 2.89, N at 3.01, N at 3.06, N at 3.08, N at 3.10 Å", "new_bonds_between_anions": ["N13–N39 at 1.53 Å"], "other_minima": [{"uncorrected_energy_over_this_in_hse06_ev": 0.72, "unpaired_electrons": 0}, {"uncorrected_energy_over_this_in_hse06_ev": 0.93, "unpaired_electrons": 2, "carriers": "some trapped elsewhere in the film"}], "unpaired_electrons_tried_in_either_method": [0, 2], "starts": {"HSE06": 3, "r²SCAN": 28}, "largest_force_ev_per_angstrom": 0.024, "relaxed_positions_of_atoms_that_moved_over_0.15_angstrom": {"N1": [0.7, 8.73, 8.22], "N2": [6.85, 1.25, 4.52], "N3": [5.26, 4.07, 6.18], "N4": [11.54, 0.44, 6.83], "N6": [0.06, 2.74, 6.47], "N7": [1.66, 9.89, 0.1], "N9": [8.29, 2.34, 2.59], "N10": [9.87, 0.89, 4.04], "N12": [8.74, 4.18, 7.01], "N13": [9.72, 2.84, 0.27], "N14": [2.7, 9.37, 6.25], "N15": [0.62, 8.18, 5.49], "N17": [2.56, 3.69, 5.93], "N19": [3.98, 9.43, 8.79], "N21": [9.66, 3.33, 4.48], "N22": [2.34, 4.92, 10.79], "N24": [2.75, 0.08, 2.61], "N28": [9.19, 1.93, 8.48], "N31": [5.36, 10.49, 6.93], "N34": [3.05, 1.48, 7.64], "N36": [0.43, 3.35, 2.11], "N37": [11.14, 0.75, 1.72], "N38": [-0.33, 0.49, 9.65], "N39": [9.02, 4.14, 0.65], "N47": [2.53, 7.33, 10.04], "N50": [7.25, 9.18, 5.79], "N53": [9.24, 9.8, 7.62], "N63": [1.57, 1.99, 4.28], "N64": [8.36, 1.46, 6.26], "Si65": [1.01, 9.41, 6.64], "Si66": [3.22, 8.95, 10.3], "Si68": [1.8, 3.36, 0.92], "Si69": [6.93, 0.36, 5.97], "Si73": [4.07, 3.47, 5.1], "Si75": [9.64, 3.19, 1.94], "Si79": [1.26, 10.01, 1.81], "Si80": [9.8, 10.43, 2.68], "Si84": [5.62, 9.49, 8.32], "Si87": [8.49, 1.92, 4.34], "Si94": [10.96, 2.27, 3.87], "Si95": [7.89, 5.62, 6.75], "Si96": [9.29, 1.62, 10.08], "Si99": [10.15, 3.93, 6.0], "Si101": [8.07, 2.69, 7.5], "Si103": [8.19, 8.56, 7.08], "Si105": [10.15, 9.45, 9.06], "Si109": [1.6, 2.09, 6.11], "Si110": [1.1, 0.85, 10.52], "Si111": [9.95, 1.04, 7.12], "Ba112": [11.01, 4.1, 9.05]}}, {"charge": "−1", "unpaired_electrons": 1, "carriers": "on or beside the defect", "formation_energy_in_r2scan_ev": 1.71, "correction_included_in_hse06_ev": -0.1, "bonds_of_the_added_Ba": "N at 2.48, N at 2.57, N at 2.60, N at 2.72, N at 2.85, N at 2.92, N at 3.01, N at 3.03 Å", "atoms_with_most_spin": [{"atom": "N6", "spin": 0.69, "from_the_added_atom_angstrom": 2.6, "bonds": "Si at 1.70, Si at 1.71, Ba at 2.57 Å"}, {"atom": "N28", "spin": 0.13, "from_the_added_atom_angstrom": 2.5, "bonds": "Si at 1.60, Si at 1.61, Ba at 2.48 Å"}], "unpaired_electrons_tried_in_either_method": [1], "starts": {"HSE06": 4, "r²SCAN": 18}, "largest_force_ev_per_angstrom": 0.016, "relaxed_positions_of_atoms_that_moved_over_0.15_angstrom": {"N1": [0.7, 8.67, 8.1], "N4": [11.39, 0.45, 6.6], "N6": [0.44, 3.02, 6.84], "N10": [9.28, 0.18, 4.62], "N13": [10.23, 1.93, 0.48], "N17": [2.66, 3.74, 6.0], "N18": [7.15, 5.37, 2.52], "N28": [9.3, 2.36, 8.74], "N38": [-0.27, 0.32, 9.35], "N39": [9.01, 4.28, 0.83], "N40": [10.98, 6.57, 10.24], "N51": [7.83, 1.53, 10.77], "N53": [9.21, 9.51, 7.43], "N56": [9.01, 8.46, 9.87], "Si73": [4.1, 3.5, 5.1], "Si75": [9.74, 3.05, 1.66], "Si83": [1.32, 7.28, 8.83], "Si96": [9.41, 1.45, 10.05], "Si99": [10.27, 3.81, 6.09], "Si109": [1.72, 2.11, 6.2], "Si111": [9.7, 0.28, 6.28], "Ba112": [10.93, 4.12, 9.37]}}, {"charge": "−2", "unpaired_electrons": 0, "lowest_of_the_charges_tried_at_fermi_levels": "above 0.95 eV", "formation_energy_in_r2scan_ev": 1.96, "correction_included_in_hse06_ev": 0.12, "bonds_of_the_added_Ba": "N at 2.55, N at 2.67, N at 2.72, N at 2.85, N at 2.92, N at 2.92, N at 2.99, N at 3.06, N at 3.17, N at 3.20 Å", "other_minima": [{"uncorrected_energy_over_this_in_hse06_ev": 0.86, "unpaired_electrons": 0}], "unpaired_electrons_tried_in_either_method": [0], "starts": {"HSE06": 2, "r²SCAN": 10}, "largest_force_ev_per_angstrom": 0.021, "relaxed_positions_of_atoms_that_moved_over_0.15_angstrom": {"N1": [0.7, 8.64, 8.16], "N2": [6.87, 1.31, 4.5], "N3": [5.26, 4.06, 6.17], "N4": [11.55, 0.43, 6.77], "N6": [0.04, 2.74, 6.5], "N7": [1.63, 10.01, 0.11], "N9": [8.38, 2.45, 2.46], "N10": [9.82, 0.92, 4.04], "N12": [8.74, 4.16, 7.02], "N13": [10.12, 2.28, 0.23], "N14": [2.71, 9.37, 6.27], "N17": [2.55, 3.67, 5.92], "N18": [7.14, 5.37, 2.55], "N19": [4.0, 9.45, 8.81], "N21": [9.67, 3.36, 4.49], "N28": [9.22, 1.87, 8.48], "N31": [5.39, 10.49, 6.93], "N34": [3.12, 1.47, 7.68], "N37": [11.21, 0.78, 1.9], "N38": [-0.35, 0.24, 9.66], "N39": [9.05, 4.65, 0.78], "N47": [2.51, 7.39, 10.04], "N50": [7.25, 9.19, 5.78], "N53": [9.27, 9.74, 7.62], "N56": [9.04, 8.3, 9.91], "N63": [1.51, 2.06, 4.19], "N64": [8.37, 1.44, 6.27], "Si65": [1.01, 9.4, 6.64], "Si66": [3.16, 9.04, 10.31], "Si69": [6.96, 0.38, 5.95], "Si73": [4.06, 3.46, 5.1], "Si75": [9.68, 3.28, 1.53], "Si79": [1.27, 10.02, 1.8], "Si80": [9.81, 10.43, 2.72], "Si82": [9.35, 6.69, 10.78], "Si84": [5.63, 9.5, 8.33], "Si87": [8.51, 2.02, 4.25], "Si94": [10.92, 2.32, 3.68], "Si95": [7.89, 5.6, 6.76], "Si96": [9.36, 1.43, 10.06], "Si99": [10.15, 3.92, 6.0], "Si103": [8.18, 8.54, 7.07], "Si105": [10.13, 9.27, 9.07], "Si107": [3.64, 10.43, 7.32], "Si109": [1.53, 2.11, 5.99], "Si110": [0.88, 1.07, 10.61], "Si111": [9.95, 1.0, 7.11], "Ba112": [10.95, 4.03, 9.14]}}]}